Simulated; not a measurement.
{"formula": "Ta3GeB", "space_group": "Cmcm", "property": "orbital make-up of the electronic states", "method": {"name": "r²SCAN, with Löwdin's projections of the states", "program": "our DFT code", "known_error": "In our tests on 61 crystals, our DFT code and VASP agreed within 0.05 eV on a centre and 1 point on a share nine times in ten, but another choice of orbitals often changes a share by 10 to 60% of itself, and typically moves a centre by 0.1 eV, or by 0.3 for an early metal's d and 0.7 for a metal's p."}, "notes": ["Our DFT code projects the states on free atoms' orbitals, made orthogonal by Löwdin's method, and our own script averages over energy, so counts and shares are approximate.", "A shell's centre is the mean energy of the middle 80% of its filled states, over all its element's atoms, and its marks are the means around their 10% and 90% points. Its count includes its share of the bonds, so a formally empty shell has one too.", "Energies are from the Fermi level, and states are counted down to −17 eV. A shell may have gaps between its marks, so its centre is a mean and needn't be a level. Weight in a distant band can pull a mark far out, and the centre too.", "Densities of states are of both spins, and are converged to about 5%, except beside narrow peaks and in dips. Those at the Fermi level are averaged over about 0.1 eV, so beside a steep edge they take in its tail.", "The rest of the states lies in shells that aren't named, such as most elements' outer s, or in no orbital, as between the atoms. Most metals' empty p shells aren't projected on, so their neighbours' counts and shares take in part of that weight.", "These states are calculated without spin–orbit coupling, which would split Ta 5d."], "values": {"filled_shells": {"Ta 5d": {"electrons_per_atom": 4.0, "centre_eV": -2.9, "lower_mark_eV": -6.8, "upper_mark_eV": -0.9}, "Ge 4s": {"electrons_per_atom": 1.3, "centre_eV": -9.96, "lower_mark_eV": -11.3, "upper_mark_eV": -6.0}, "Ge 4p": {"electrons_per_atom": 3.0, "centre_eV": -3.98, "lower_mark_eV": -6.5, "upper_mark_eV": -2.0}, "B 2p": {"electrons_per_atom": 2.6, "centre_eV": -3.59, "lower_mark_eV": -6.0, "upper_mark_eV": -1.8}}, "states_at_the_fermi_level_per_eV_per_atom": 0.26, "mean_states_per_eV_per_atom_in_ranges_from_the_fermi_level": {"−1.5 to 0 eV": 0.39, "−0.3 to 0 eV": 0.24, "0 to 0.3 eV": 0.32, "0 to 1.5 eV": 0.43}, "shares_at_the_fermi_level_percent": {"Ta 5d": 85, "B 2p": 6, "Ge 4p": 5, "the rest": 4}, "states_at_the_fermi_level_per_eV_per_atom_of_its_element": {"Ta 5d": 0.36, "Ge 4s": 0.003, "Ge 4p": 0.06, "B 2p": 0.076}}, "structure": {"cell": {"a": 3.398, "b": 10.415, "c": 8.471}, "sites": [["Ta", "4c", 0, 0.0518, 0.25], ["Ta", "8f", 0, 0.363, 0.0575], ["Ge", "4c", 0, 0.7442, 0.25], ["B", "4a", 0, 0, 0]], "relaxed_in": "r²SCAN", "starting_structure": "a calculated one from the Open Quantum Materials Database"}, "ground_state": {"method": "r²SCAN", "program": "our DFT code", "energy_above_hull_meV_per_atom": 61, "magnetic_order": "none"}, "notes_on_the_results": {"notes": ["Within 1.5 eV of the Fermi level the density of states, per eV and atom and averaged over about 0.1 eV, is highest (0.64) at +1.35 eV. Within 1.5 eV of the Fermi level it is lowest (0.22) at −0.10 eV.", "The remaining notes are on the crystal's structure and ground state.", "Spin–orbit coupling takes the ground state's density of states at the Fermi level from 0.26 to 0.19 per eV per atom."]}, "run_times": {"this_property": ["Our DFT code, r²SCAN single point with density of states (10 atoms, 605 k-points, 3,200-point k-mesh for the density of states): 32 s on 16 vCPUs (AMD EPYC)."]}}